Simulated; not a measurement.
{"formula": "Ba3Y2WO9", "space_group": "Immm", "property": "infrared spectrum", "method": {"name": "r²SCAN, from the harmonic vibrations at Γ and the Born charges", "program": "dft", "known_error": "In our tests of r²SCAN on 200 measured infrared and Raman lines of 41 crystals, half of the frequencies were within 1.6% and nine in ten within 7%, soft ones worst, but no intensity was compared with a measurement."}, "notes": ["By symmetry, the optical modes are 14Ag + 7B1g + 10B2g + 11B3g, seen in Raman spectra alone; 15B1u + 12B2u + 13B3u, seen in infrared spectra alone; and 5Au, seen in neither.", "Only a few kinds of bond are examined in naming a mode's motion, so it may also stretch others.", "The lines are at their harmonic, transverse frequencies, and a negative one is imaginary. Stability away from Γ wasn't calculated. Intensities are areas, averaged over directions and for a mole of the formula as it's written. A relative one has the largest as 100, and is null where symmetry forbids the line. Brackets give the direction of the field that is absorbed. Only the main shares of the kinetic energy are given.", "The values leave out spin–orbit coupling.", "The remaining notes are on the crystal's structure and ground state.", "The gap in r²SCAN is typically 20 to 30% too narrow, by our tests."], "structure": {"cell": {"a": 6.032, "b": 8.546, "c": 18.089}, "sites": [["Ba", "4g", 0, 0.2364, 0], ["Ba", "8l", 0, 0.2596, 0.3387], ["Y", "2b", 0, 0.5, 0.5], ["Y", "2c", 0.5, 0.5, 0], ["Y", "4i", 0, 0, 0.172], ["W", "4j", 0.5, 0, 0.3348], ["O", "4h", 0, 0.2464, 0.5], ["O", "8l", 0, 0.2731, 0.1695], ["O", "8m", 0.2497, 0, 0.0897], ["O", "8m", 0.2705, 0, 0.2608], ["O", "8m", 0.2749, 0, 0.4106]], "relaxed_in": "r²SCAN", "starting_structure": "a calculated one from the Materials Project"}, "values": {"infrared_active_lines": 40, "strongest_line_cm-1": null, "as_calculated_for_the_unstable_structure": {"strongest_line_cm-1": 556, "its_intensity_km_per_mol": 2395, "total_intensity_km_per_mol": 17403, "highest_polar_longitudinal_frequency_cm-1": 822, "lines": [{"frequency_cm-1": -116, "symmetry": "B1g", "relative_intensity": null, "raman_active": true, "kinetic_energy": "O 99%"}, {"frequency_cm-1": -108, "symmetry": "B2g", "relative_intensity": null, "raman_active": true, "kinetic_energy": "O 100%"}, {"frequency_cm-1": -108, "symmetry": "B3g", "relative_intensity": null, "raman_active": true, "kinetic_energy": "O 99%"}, {"frequency_cm-1": -94, "symmetry": "B3u (∥ a)", "relative_intensity": 27, "raman_active": false, "kinetic_energy": "O 70%, Ba 27%"}, {"frequency_cm-1": -17, "symmetry": "B1u (∥ c)", "relative_intensity": 35, "raman_active": false, "kinetic_energy": "O 47%, Ba 47%"}, {"frequency_cm-1": 25, "symmetry": "B3u (∥ a)", "relative_intensity": 6, "raman_active": false, "kinetic_energy": "O 88%"}, {"frequency_cm-1": 55, "symmetry": "B3g", "relative_intensity": null, "raman_active": true, "kinetic_energy": "Ba 91%"}, {"frequency_cm-1": 58, "symmetry": "B2u (∥ b)", "relative_intensity": 21, "raman_active": false, "kinetic_energy": "Ba 80%, O 16%"}, {"frequency_cm-1": 63, "symmetry": "B1g", "relative_intensity": null, "raman_active": true, "kinetic_energy": "Ba 88%"}, {"frequency_cm-1": 65, "symmetry": "B2g", "relative_intensity": null, "raman_active": true, "kinetic_energy": "Ba 93%"}, {"frequency_cm-1": 66, "symmetry": "B2u (∥ b)", "relative_intensity": 34, "raman_active": false, "kinetic_energy": "Ba 70%, O 23%"}, {"frequency_cm-1": 67, "symmetry": "B3g", "relative_intensity": null, "raman_active": true, "kinetic_energy": "Ba 92%"}, {"frequency_cm-1": 71, "symmetry": "Au", "relative_intensity": null, "raman_active": false, "kinetic_energy": "Ba 93%"}, {"frequency_cm-1": 71, "symmetry": "B1u (∥ c)", "relative_intensity": 24, "raman_active": false, "kinetic_energy": "Ba 71%, O 19%"}, {"frequency_cm-1": 73, "symmetry": "B2g", "relative_intensity": null, "raman_active": true, "kinetic_energy": "O 98%"}, {"frequency_cm-1": 73, "symmetry": "B2u (∥ b)", "relative_intensity": 9, "raman_active": false, "kinetic_energy": "Ba 87%"}, {"frequency_cm-1": 75, "symmetry": "Ag", "relative_intensity": null, "raman_active": true, "kinetic_energy": "Ba 92%"}, {"frequency_cm-1": 76, "symmetry": "B3u (∥ a)", "relative_intensity": 29, "raman_active": false, "kinetic_energy": "Ba 60%, O 24%"}, {"frequency_cm-1": 80, "symmetry": "B1g", "relative_intensity": null, "raman_active": true, "kinetic_energy": "Ba 95%"}, {"frequency_cm-1": 82, "symmetry": "B3g", "relative_intensity": null, "raman_active": true, "kinetic_energy": "Ba 87%"}, {"frequency_cm-1": 83, "symmetry": "Ag", "relative_intensity": null, "raman_active": true, "kinetic_energy": "Ba 98%"}, {"frequency_cm-1": 86, "symmetry": "B1u (∥ c)", "relative_intensity": 2, "raman_active": false, "kinetic_energy": "Ba 73%"}, {"frequency_cm-1": 96, "symmetry": "B3g", "relative_intensity": null, "raman_active": true, "kinetic_energy": "W 50%, Ba 20%, Y 20%"}, {"frequency_cm-1": 98, "symmetry": "Au", "relative_intensity": null, "raman_active": false, "kinetic_energy": "O 94%"}, {"frequency_cm-1": 100, "symmetry": "Ag", "relative_intensity": null, "raman_active": true, "kinetic_energy": "Ba 90%"}, {"frequency_cm-1": 105, "symmetry": "B3u (∥ a)", "relative_intensity": 2, "raman_active": false, "kinetic_energy": "O 81%"}, {"frequency_cm-1": 110, "symmetry": "B2g", "relative_intensity": null, "raman_active": true, "kinetic_energy": "W 59%, O 38%"}, {"frequency_cm-1": 111, "symmetry": "B3u (∥ a)", "relative_intensity": 6, "raman_active": false, "kinetic_energy": "Ba 35%, O 29%, W 21%"}, {"frequency_cm-1": 112, "symmetry": "B1g", "relative_intensity": null, "raman_active": true, "kinetic_energy": "O 89%"}, {"frequency_cm-1": 121, "symmetry": "B2u (∥ b)", "relative_intensity": 22, "raman_active": false, "kinetic_energy": "Y 63%, W 20%"}, {"frequency_cm-1": 131, "symmetry": "B2u (∥ b)", "relative_intensity": 2, "raman_active": false, "kinetic_energy": "O 81%"}, {"frequency_cm-1": 133, "symmetry": "Ag", "relative_intensity": null, "raman_active": true, "kinetic_energy": "W 64%, O 28%"}, {"frequency_cm-1": 136, "symmetry": "B1u (∥ c)", "relative_intensity": 9, "raman_active": false, "kinetic_energy": "O 51%, Ba 31%"}, {"frequency_cm-1": 139, "symmetry": "B3g", "relative_intensity": null, "raman_active": true, "kinetic_energy": "O 66%, Y 31%"}, {"frequency_cm-1": 172, "symmetry": "B1u (∥ c)", "relative_intensity": 6, "raman_active": false, "kinetic_energy": "Y 46%, O 30%, Ba 15%"}, {"frequency_cm-1": 172, "symmetry": "B2u (∥ b)", "relative_intensity": 16, "raman_active": false, "kinetic_energy": "Y 68%, O 20%"}, {"frequency_cm-1": 173, "symmetry": "B3u (∥ a)", "relative_intensity": 7, "raman_active": false, "kinetic_energy": "Y 72%, O 26%"}, {"frequency_cm-1": 174, "symmetry": "B3g", "relative_intensity": null, "raman_active": true, "kinetic_energy": "O 63%, Y 30%"}, {"frequency_cm-1": 182, "symmetry": "Au", "relative_intensity": null, "raman_active": false, "kinetic_energy": "O 100%"}, {"frequency_cm-1": 183, "symmetry": "B3u (∥ a)", "relative_intensity": 32, "raman_active": false, "kinetic_energy": "Y 56%, O 36%"}, {"frequency_cm-1": 188, "symmetry": "B1u (∥ c)", "relative_intensity": 26, "raman_active": false, "kinetic_energy": "O 62%, Y 34%"}, {"frequency_cm-1": 190, "symmetry": "B1u (∥ c)", "relative_intensity": 4, "raman_active": false, "kinetic_energy": "Y 58%, O 30%"}, {"frequency_cm-1": 194, "symmetry": "Ag", "relative_intensity": null, "raman_active": true, "kinetic_energy": "Y 56%, O 41%"}, {"frequency_cm-1": 194, "symmetry": "B2g", "relative_intensity": null, "raman_active": true, "kinetic_energy": "O 54%, Y 42%"}, {"frequency_cm-1": 205, "symmetry": "B3u (∥ a)", "relative_intensity": 0, "raman_active": false, "kinetic_energy": "O 78%, Y 18%"}, {"frequency_cm-1": 213, "symmetry": "B1g", "relative_intensity": null, "raman_active": true, "kinetic_energy": "O 98%"}, {"frequency_cm-1": 215, "symmetry": "Au", "relative_intensity": null, "raman_active": false, "kinetic_energy": "O 99%"}, {"frequency_cm-1": 219, "symmetry": "B2g", "relative_intensity": null, "raman_active": true, "kinetic_energy": "O 54%, Y 36%"}, {"frequency_cm-1": 224, "symmetry": "B2u (∥ b)", "relative_intensity": 31, "raman_active": false, "kinetic_energy": "O 65%, Y 24%"}, {"frequency_cm-1": 241, "symmetry": "B3g", "relative_intensity": null, "raman_active": true, "kinetic_energy": "O 73%, W 17%"}, {"frequency_cm-1": 255, "symmetry": "Ag", "relative_intensity": null, "raman_active": true, "kinetic_energy": "O 66%, Y 27%"}, {"frequency_cm-1": 259, "symmetry": "B1g", "relative_intensity": null, "raman_active": true, "kinetic_energy": "O 97%"}, {"frequency_cm-1": 260, "symmetry": "B1u (∥ c)", "relative_intensity": 22, "raman_active": false, "kinetic_energy": "O 65%, Y 23%"}, {"frequency_cm-1": 265, "symmetry": "B3u (∥ a)", "relative_intensity": 0, "raman_active": false, "kinetic_energy": "Y 87%"}, {"frequency_cm-1": 277, "symmetry": "B1u (∥ c)", "relative_intensity": 0, "raman_active": false, "kinetic_energy": "Y 73%, O 17%"}, {"frequency_cm-1": 287, "symmetry": "B2u (∥ b)", "relative_intensity": 8, "raman_active": false, "kinetic_energy": "Y 62%, O 20%, W 18%"}, {"frequency_cm-1": 295, "symmetry": "Ag", "relative_intensity": null, "raman_active": true, "kinetic_energy": "O 85%"}, {"frequency_cm-1": 298, "symmetry": "B3u (∥ a)", "relative_intensity": 32, "raman_active": false, "kinetic_energy": "O 54%, W 38%"}, {"frequency_cm-1": 327, "symmetry": "B2g", "relative_intensity": null, "raman_active": true, "kinetic_energy": "O 59%, W 25%"}, {"frequency_cm-1": 330, "symmetry": "B1u (∥ c)", "relative_intensity": 12, "raman_active": false, "kinetic_energy": "O 72%, W 18%"}, {"frequency_cm-1": 334, "symmetry": "B2u (∥ b)", "relative_intensity": 4, "raman_active": false, "kinetic_energy": "O 62%, Y 29%"}, {"frequency_cm-1": 376, "symmetry": "B3g", "relative_intensity": null, "raman_active": true, "kinetic_energy": "O 87%"}, {"frequency_cm-1": 379, "symmetry": "Ag", "relative_intensity": null, "raman_active": true, "kinetic_energy": "O 88%"}, {"frequency_cm-1": 383, "symmetry": "Au", "relative_intensity": null, "raman_active": false, "kinetic_energy": "O 100%"}, {"frequency_cm-1": 401, "symmetry": "B1g", "relative_intensity": null, "raman_active": true, "kinetic_energy": "O 100%"}, {"frequency_cm-1": 409, "symmetry": "B3g", "relative_intensity": null, "raman_active": true, "kinetic_energy": "O 94%"}, {"frequency_cm-1": 412, "symmetry": "Ag", "relative_intensity": null, "raman_active": true, "kinetic_energy": "O 96%"}, {"frequency_cm-1": 413, "symmetry": "B2u (∥ b)", "relative_intensity": 0, "raman_active": false, "kinetic_energy": "O 87%"}, {"frequency_cm-1": 418, "symmetry": "B1u (∥ c)", "relative_intensity": 0, "raman_active": false, "kinetic_energy": "O 97%"}, {"frequency_cm-1": 533, "symmetry": "B3g", "relative_intensity": null, "raman_active": true, "kinetic_energy": "O 95%", "motion": "stretches W–O"}, {"frequency_cm-1": 538, "symmetry": "B2u (∥ b)", "relative_intensity": 51, "raman_active": false, "kinetic_energy": "O 97%", "motion": "stretches W–O"}, {"frequency_cm-1": 549, "symmetry": "B3u (∥ a)", "relative_intensity": 59, "raman_active": false, "kinetic_energy": "O 95%"}, {"frequency_cm-1": 553, "symmetry": "B2g", "relative_intensity": null, "raman_active": true, "kinetic_energy": "O 98%", "motion": "stretches W–O"}, {"frequency_cm-1": 556, "symmetry": "B1u (∥ c)", "relative_intensity": 100, "raman_active": false, "kinetic_energy": "O 96%", "motion": "stretches W–O"}, {"frequency_cm-1": 558, "symmetry": "Ag", "relative_intensity": null, "raman_active": true, "kinetic_energy": "O 99%", "motion": "stretches W–O"}, {"frequency_cm-1": 563, "symmetry": "B3u (∥ a)", "relative_intensity": 39, "raman_active": false, "kinetic_energy": "O 97%", "motion": "stretches W–O"}, {"frequency_cm-1": 567, "symmetry": "B1u (∥ c)", "relative_intensity": 2, "raman_active": false, "kinetic_energy": "O 98%", "motion": "stretches W–O"}, {"frequency_cm-1": 572, "symmetry": "B2g", "relative_intensity": null, "raman_active": true, "kinetic_energy": "O 98%"}, {"frequency_cm-1": 589, "symmetry": "B2g", "relative_intensity": null, "raman_active": true, "kinetic_energy": "O 99%", "motion": "stretches W–O"}, {"frequency_cm-1": 590, "symmetry": "Ag", "relative_intensity": null, "raman_active": true, "kinetic_energy": "O 98%"}, {"frequency_cm-1": 590, "symmetry": "B2u (∥ b)", "relative_intensity": 44, "raman_active": false, "kinetic_energy": "O 90%"}, {"frequency_cm-1": 597, "symmetry": "B3u (∥ a)", "relative_intensity": 4, "raman_active": false, "kinetic_energy": "O 100%", "motion": "stretches W–O"}, {"frequency_cm-1": 726, "symmetry": "B1u (∥ c)", "relative_intensity": 0, "raman_active": false, "kinetic_energy": "O 97%", "motion": "stretches W–O"}, {"frequency_cm-1": 739, "symmetry": "Ag", "relative_intensity": null, "raman_active": true, "kinetic_energy": "O 96%"}, {"frequency_cm-1": 764, "symmetry": "Ag", "relative_intensity": null, "raman_active": true, "kinetic_energy": "O 99%"}, {"frequency_cm-1": 822, "symmetry": "B1u (∥ c)", "relative_intensity": 0, "raman_active": false, "kinetic_energy": "O 99%", "motion": "stretches W–O"}, {"frequency_cm-1": 832, "symmetry": "Ag", "relative_intensity": null, "raman_active": true, "kinetic_energy": "O 100%", "motion": "stretches W–O"}]}}, "ground_state": {"method": "r²SCAN", "program": "dft", "energy_above_hull_meV_per_atom": 13, "magnetic_order": "none"}, "notes_on_the_results": {"notes": ["No line or strength counts as a value, since the structure is unstable.", "The Born charges, as means over directions and each element's atoms, are 2.73 for Ba, 4.44 for Y, 7.53 for W and −2.73 for O. A line's dipole needn't follow from the mean Born charges, since their principal values run from −4.78 to −1.70 for O.", "An imaginary frequency means that in r²SCAN the crystal would distort along that vibration. Moving the atoms along the vibration at 116i cm⁻¹ would lower the space group to C2/m.", "The remaining notes are on the crystal's structure and ground state.", "The crystal lies 13 meV per atom above another structure of this formula, one built by analogy with a form of Ba₃Lu₂MoO₉, in space group P-3m1."]}, "run_times": {"this_property": ["r²SCAN DFPT Γ-point phonons, permittivity and Born charges with their ground state (30 atoms, 48 k-points, further k-points of its own for the field's response): 8 s on one H100 GPU."]}}